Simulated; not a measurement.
{"formula": "Sc2VMoO6", "space_group": "R3", "property": "altermagnetism and spin splitting", "method": {"name": "r²SCAN+U (U = 1 eV on V and 2.7 eV on Mo)", "program": "our DFT code", "known_error": "Its classing of a given order agreed with a second analysis for all 137 antiferromagnets in our tests, so it is as sure as the calculated order and structure."}, "notes": ["The remaining notes are on the crystal's structure and ground state.", "In r²SCAN+U, our DFT code puts Mo₂O₃, of which our lists have no measured sample, 0.2 eV per Mo below a mixture of Mo and MoO₂, with the metal at its fitted energy. VASP, whose U acts on other orbitals, puts it 0.1 eV above. So the energy of a reaction in which trivalent Mo changes its valence is unsure by a few tenths of an eV per Mo, which can bear on the energy above the hull.", "The gap in r²SCAN+U may be too narrow, but a U on Mo or W can also open a gap in a crystal that is really a metal.", "r²SCAN+U can choose the wrong magnetic order, or give one to a crystal that really has none."], "values": {"is_altermagnet": false, "largest_spin_moment_within_a_sphere_μB": 1.69}, "structure": {"cell": {"a": 5.271, "c": 14.189}, "sites": [["Sc", "3a", 0, 0, 0], ["Sc", "3a", 0, 0, 0.499], ["V", "3a", 0, 0, 0.7058], ["Mo", "3a", 0, 0, 0.2056], ["O", "9b", -0.002, 0.7056, 0.6094], ["O", "9b", 0.033, 0.3512, 0.7732]], "relaxed_in": "r²SCAN+U (U = 1 eV on V and 2.7 eV on Mo)", "starting_structure": "a calculated one from the Alexandria database"}, "ground_state": {"method": "r²SCAN+U", "program": "our DFT code", "energy_above_hull_meV_per_atom": 32, "magnetic_order": "antiferromagnetic"}, "notes_on_the_results": {"notes": ["In the calculated order, spins are opposed in half of the Mo–V pairs at 3.85 Å and in none of the Mo–Mo pairs at 5.27 Å. The real crystal's pattern can be another.", "It isn't an altermagnet, since a translation takes one spin's atoms to the other's, which makes the two spins' bands the same at every k-point. None of the orders that were searched is one."]}}